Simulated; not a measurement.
{"property": "capture of carriers at a defect's level", "host": "α-Al₂O₃", "formula": "Al2O3", "space_group": "R-3c", "defect": "C on a site of Al next to a vacancy of Al", "symbol": "C_Al–v_Al", "level": "(+2/+1)", "series": ["Capture at the levels of C_Al–v_Al in α-Al₂O₃", "Capture at the (+2/+1) level of C_Al in α-Al₂O₃, alone and with a neighbouring defect", "Capture at the (+2/+1) level of v_Al in α-Al₂O₃, alone and with a neighbouring defect"], "method": "Every value is calculated by DFT, and not measured, in our plane-wave PAW DFT code. Each is under its method's name: the screened hybrid HSE06; DD-r²SCAN, which is r²SCAN with a share of 1/ε∞ = 0.322 of unscreened exact exchange; the middle-range hybrid HISS; or plain r²SCAN, whose gap is too narrow. The cell has 190 sites, on r²SCAN's lattice, with one mean-value k-point and smooth cutoffs centred on 510 eV (HSE06 and HISS) and 540 eV (DD-r²SCAN and r²SCAN). Each charge's start came from a search of many sites, shapes and spins in r²SCAN and HSE06, on an earlier build. HSE06 relaxed those starts. To find two states that a downhill path joins, one charge's structure is then given the other charge and relaxed. Each method relaxed both states at those spins, and followed each along the line through the minima, with closed shells kept unpolarised. Lower electronic states were searched for at both minima's structures, and not at the other points. The points take a looser SCF tolerance than the default, which moved a test's energy by under 0.2 meV. Where the carrier leaves its orbital on the defect, the difference of the two curves is extended as a straight line. Levels have Kumagai and Oba's correction (Phys. Rev. B 89, 195205), and count from that method's own band edges. The ions beyond the cell are added, as a second vibration that a point charge displaces, to the relaxation energies, Huang–Rhys factors, light, barriers and cross-sections. Cross-sections follow Alkauskas, Yan and Van de Walle (Phys. Rev. B 90, 075202), on each method's anharmonic curves. All take HSE06's electron–phonon coupling with the bands within 26 meV of the edge, uncorrected for the cell's charge, and a point charge's Sommerfeld factor at HSE06's harmonic mean mass. That analysis is by our own code. There is no spin–orbit coupling, dispersion term, vibrational entropy or narrowing of the gap by vibrations.", "lab_check": {"result": "This kind missed most of the marks that were set before it was compared with measurements. Only its levels passed. The figures are HSE06's, mostly for Si, Ge and GaN, and no gate oxide or silicon nitride was checked.", "levels": "Passed in HSE06 and DD-r²SCAN, and missed in the other two. 55 of 57 were found, and missed by 0.13 eV on average (10% of the gap), and by up to 0.67. DD-r²SCAN's missed by 0.13, HISS's by 0.18 and r²SCAN's by 0.28. Differences within a host missed by 0.14 eV, which is 90% of their mean size, though those over 0.2 eV had the right sign in 93% of pairs. The only three in oxides (Ga₂O₃ and ZnO) were all about 0.4 eV too shallow (34 to 71% of their depth). HSE06's gaps of GaN and AlN are 8% too narrow, and the other hybrids' 5 to 16% too wide. Oxides' gaps may be further off.", "relaxation_energies": "Missed. 20 were too large by 0.17 eV on average (53% of the measured mean), as an offset and not a factor, and the other hybrids' were larger still. In GaN about 0.07 eV of that comes from how the measured ones are defined. Changes within a host were good to 28%, and those over 0.1 eV had the right sign in 96% of pairs. Ten phonon energies were 37% too low, largely as they leave out the ions beyond the cell.", "light": "Missed. All 16 energies were too low, by 0.45 eV on average (17%; DD-r²SCAN's missed by 12% and HISS's by 11%) and by up to 1.3 in ZnO, though changes over 0.2 eV within a host all had the right sign. Ten widths in GaN were within 11% on average, but their order was unreliable.", "cross_sections": "Missed badly. 30 of 44 got a value. The 16 that release under three times their relaxation energy were off by a median factor of 10, and by up to 10⁵. The other 14 were off by a median factor of about 6,000, and by up to 10¹⁰ or more, nearly all too low, as were all 7 at attractive centres.", "barriers": "Missed. The cross-sections' own had a value for only 11, which missed by 0.02 eV on average, or as much as their size. Of the 16 classical barriers on the curves, 8 were under 0.1 eV, and the rest were 0.12 to 2.3 eV. So a high barrier or a small cross-section here doesn't show that the real capture is slow."}, "known_error": "A random sample, of 69 levels of 25 defects, was repeated in HSE06 in a cell about twice as large, at one k-point. In gaps over 2 eV the levels moved by 0.3% of the gap on average, the relaxation energies by 1.5% of their mean and the barriers by 5% of theirs. In narrower gaps those were 1.3%, 7% and 27%, the last mostly in a few cases. Cross-sections typically moved under twofold, but at worst by over 10⁵ (in Ge). By the later, fuller set of those repeats, about one in nine distances between the minima, and one in seven Huang–Rhys factors, moved by 10% or more. Searching 26 crossings in all coordinates changed their barriers by about 20% of their mean, and lowered 5 by over 0.1 eV. In a small cell, VASP's HSE06 repeated 172 sums of the two relaxation energies to 0.3% of their mean in the wider gaps, and to 0.5% in the narrower. In one more it ended in another electronic state, and was 55% higher. A barrier that rests on an extended curve is rough. Searching 61 defects again, with three times the random moves, found a lower state at 7 of their 183 stable charges (4%).", "definitions": "Q is the mass-weighted distance along the straight line from the higher charge's minimum (x = 0) to the lower's (x = 1). A charge's relaxation energy is its energy at the other's structure above its own minimum. Its phonon energy is from the cell's curvature along Q about that minimum, and its Huang–Rhys factor counts the phonons in its relaxation. A barrier on the curves is the least classical energy at which the two states meet, with the carrier at its band's edge. Tunnelling or a crossing off the line can make a real activation energy far lower, and a repulsive centre's field adds to it. Marcus's is (released − λ)²/4λ, for the mean relaxation energy λ, where the two are within twofold. A capture is inverted if it releases more than the final charge's relaxation energy. Light's energies are vertical ones, between the level and that band's edge. They're given where they lie in the gap and both charges keep the carrier on the defect, and don't show that it glows. A width is at half height, for a Gaussian. It takes one vibration along the line for all those in the cell, and so is narrower than they would give wherever soft and stiff ones both take part. A cross-section is for direct capture by many phonons alone, into one final structure, and is the coefficient over √(3kT/m), with the density-of-states mass. It leaves out capture through excited or hydrogen-like states, other vibrations, Auger capture and light, so a real one can be far larger. The carrier is taken to be in its band, though many oxides trap holes by themselves. A host's atom between the sites, with an empty site beside it, has sometimes just swung aside by about 1 Å, with its bonds whole. A small v is a vacancy.", "notes_with_values_in_HSE06_unless_they_name_another_method": ["Some of these results are doubtful; see the notes after them."], "band_gap_eV": {"HSE06": 8.11, "DD-r²SCAN": 10.15, "HISS": 9.45, "r²SCAN": 7.15}, "level_above_valence_band_eV": {"HSE06": 0.77, "DD-r²SCAN": 1.77, "HISS": 1.22, "r²SCAN": 0.13}, "distance_between_the_minima_u½Å": {"HSE06": 1.49, "DD-r²SCAN": 1.61, "HISS": 1.61, "r²SCAN": 0.98}, "longest_move_of_an_atom_Å": {"HSE06": 0.16, "DD-r²SCAN": 0.18, "HISS": 0.18, "r²SCAN": 0.08}, "part_of_each_relaxation_energy_from_ions_beyond_the_cell_eV": 0.39, "states": [{"charge": 2, "net_spin_μB": 4, "structure_in_HSE06": "One Al lies between the sites, with 6 O at 1.89 to 1.94 Å. A 6-fold site of Al is empty, 1.86 Å from the Al and 5.19 Å from the C. A 6-fold site of Al is empty, 4.64 Å from the Al and 1.31 Å from the C. A 6-fold site of Al is empty, 1.99 Å from the Al and 1.34 Å from the C. Those two atoms are 3.34 Å apart.", "relaxation_energy_eV": {"HSE06": 1.09, "DD-r²SCAN": 1.54, "HISS": 1.53, "r²SCAN": 0.59}, "phonon_energy_meV": {"HSE06": 58, "DD-r²SCAN": 61, "HISS": 62, "r²SCAN": 45}, "Huang_Rhys_factor": {"HSE06": 16.0, "DD-r²SCAN": 22.0, "HISS": 22.0, "r²SCAN": 8.0}}, {"charge": 1, "net_spin_μB": 3, "structure_in_HSE06": "One Al lies between the sites, with 6 O at 1.89 to 1.95 Å. A 6-fold site of Al is empty, 1.86 Å from the Al and 5.19 Å from the C. A 6-fold site of Al is empty, 4.64 Å from the Al and 1.30 Å from the C. A 6-fold site of Al is empty, 1.99 Å from the Al and 1.35 Å from the C. Those two atoms are 3.34 Å apart.", "relaxation_energy_eV": {"HSE06": 1.19, "DD-r²SCAN": 1.63, "HISS": 1.64, "r²SCAN": 0.6}, "phonon_energy_meV": {"HSE06": 65, "DD-r²SCAN": 67, "HISS": 67, "r²SCAN": 47}, "Huang_Rhys_factor": {"HSE06": 16.0, "DD-r²SCAN": 22.0, "HISS": 22.0, "r²SCAN": 8.0}}], "electron_capture": {"reaction": "C_Al–v_Al(+2) + e⁻ → C_Al–v_Al(+1)", "centre": "attractive", "energy_released_eV": {"HSE06": 7.35, "DD-r²SCAN": 8.38, "HISS": 8.23, "r²SCAN": 7.02}, "barrier_rests_on_an_extended_curve_in": "HSE06, DD-r²SCAN, HISS and r²SCAN", "barrier_on_the_curves_eV": {"HSE06": "over 2.5", "DD-r²SCAN": "over 2.5", "HISS": "over 2.5", "r²SCAN": "over 2.5"}, "Marcus's_barrier_eV": {"HSE06": "over 2.5", "DD-r²SCAN": "over 2.5", "HISS": "over 2.5", "r²SCAN": "over 2.5"}, "emitted_light_eV": {"HSE06": 6.16, "DD-r²SCAN": 6.75, "HISS": 6.59, "r²SCAN": 6.42}, "its_width_at_0_K_eV": {"DD-r²SCAN": 0.79, "HISS": 0.8, "r²SCAN": 0.52}, "absorbed_light_that_frees_the_carrier_eV": {"DD-r²SCAN": 9.92}, "doubts_on_the_cross_section": "In HSE06 the capture releases over three times its relaxation energy, where one vibration gives far too little, and other routes usually take over. The coupling was taken at a minimum beyond the stretch over which the curves follow one orbital, so it may be another orbital's. An attractive centre often captures much faster through its hydrogen-like states.", "direct_multiphonon_cross_section_at_300_K_cm²": {"HSE06": "under 1e-24", "DD-r²SCAN": "under 1e-24", "HISS": "under 1e-24", "r²SCAN": "under 1e-24"}, "in_HSE06": {"coupling_eV_per_u½Å": 0.0041, "coupling_taken_at": "C_Al–v_Al(+1)", "Sommerfeld_factor_at_300_K": 20.0}}, "hole_capture": {"reaction": "C_Al–v_Al(+1) + h⁺ → C_Al–v_Al(+2)", "centre": "repulsive", "energy_released_eV": {"HSE06": 0.77, "DD-r²SCAN": 1.77, "HISS": 1.22, "r²SCAN": 0.13}, "barrier_rests_on_an_extended_curve_in": "HSE06 and DD-r²SCAN", "barrier_on_the_curves_eV": {"HSE06": 0.04, "DD-r²SCAN": 0.01, "HISS": 0.02}, "Marcus's_barrier_eV": {"HSE06": 0.03, "DD-r²SCAN": 0.01, "HISS": 0.02, "r²SCAN": 0.09}, "emitted_light_eV": {"DD-r²SCAN": 0.23}, "absorbed_light_that_frees_the_carrier_eV": {"HSE06": 1.96, "DD-r²SCAN": 3.4, "HISS": 2.86, "r²SCAN": 0.73}, "doubts_on_the_cross_section": "In HSE06 the curves cross close to the minimum at which the coupling was taken, where a coupling that is linear in the move vanishes, so the cross-section may be off tenfold or more, mostly by being too small. The coupling was taken at a minimum beyond the stretch over which the curves follow one orbital, so it may be another orbital's.", "direct_multiphonon_cross_section_at_300_K_cm²": {"HSE06": 1.9e-19, "r²SCAN": 1.6e-19}, "in_HSE06": {"coupling_eV_per_u½Å": 0.051, "coupling_taken_at": "C_Al–v_Al(+1)", "Sommerfeld_factor_at_300_K": 0.0013, "coefficient_at_300_K_cm³_per_s": 1.5e-12, "cross_section_cm²": {"150 K": 2.2e-20, "450 K": 5.7e-19}, "its_activation_energy_near_300_K_eV": 0.07}}, "agreement_between_methods": {"the_level_lies": {"in the gap's lower half": "HSE06, DD-r²SCAN, HISS and r²SCAN"}, "the_lower_barrier_on_the_curves_is": {"the hole's": "HSE06, DD-r²SCAN, HISS and r²SCAN"}, "the_electron's_capture_is": {"inverted": "HSE06, DD-r²SCAN, HISS and r²SCAN"}, "the_hole's_capture_is": {"not inverted": "HSE06, HISS and r²SCAN", "inverted": "DD-r²SCAN"}, "range_of_λ_among_the_hybrids_as_percent_of_its_mean": 31}, "atoms_in_HSE06": {"orbital_that_takes_the_carrier": "By Löwdin's projections at x = 0.5 and one k-point, which can make like atoms differ, it has 63% on O14 (mostly p), 10% on O18 (mostly p) and 7% on O11 (mostly p), and 2% on the half of the atoms that is furthest from the defect.", "bonds_and_near_distances_that_change_most_Å_from_+2_to_+1": ["O16–Al3 1.937 → 2.081", "O14–Al2 1.982 → 1.844", "Al3–O14 1.912 → 1.775", "Al5–O19 1.898 → 2.001", "O14–Al5 1.887 → 1.786", "Al4–O18 2.059 → 1.974", "O6–O14 4.014 → 3.964", "O11–O5 3.908 → 3.949", "O11–O15 2.643 → 2.682"], "shortest_distances_between_a_vacancy's_neighbours_Å": ["O–O 2.22 → 2.22 (2.53 in the perfect crystal)", "O–O 2.22 → 2.22 (2.53 in the perfect crystal)", "O–O 2.22 → 2.22 (2.53 in the perfect crystal)", "O–O 2.62 → 2.63 (2.53 in the perfect crystal)", "O–O 2.67 → 2.66 (2.62 in the perfect crystal)", "O–O 2.64 → 2.68 (2.53 in the perfect crystal)"], "columns": "atom | place at x = 0, in Å from the defect's middle | move to x = 1, in Å | moments at x = 0 and 1, in μB | Bader charges likewise", "about_those_places": "The cell is periodic, and some of these atoms lie nearer to each other, or to the defect's middle, by their images in the next cell than by these places."}, "curves_in_HSE06": {"columns": "x | Q in u½Å | the cell's energy in eV above its own minimum, of C_Al–v_Al(+2) | of C_Al–v_Al(+1). Brackets mark a point that the curve leaves out, as one charge's electrons are changing their state there or before it, and a dash one that wasn't obtained.", "points": ["-1.67 | -2.49 | 2.603 | –", "-1.23 | -1.83 | 1.403 | –", "-0.81 | -1.21 | 0.603 | –", "-0.40 | -0.60 | 0.146 | (1.012)", "0.00 | 0.00 | 0.000 | (0.795)", "0.25 | 0.37 | 0.055 | 0.550", "0.50 | 0.75 | 0.215 | 0.260", "0.75 | 1.12 | 0.453 | 0.067", "1.00 | 1.49 | (0.694) | 0.000", "1.36 | 2.03 | (0.987) | 0.152", "1.72 | 2.56 | – | 0.613", "2.07 | 3.08 | – | 1.415", "2.43 | 3.62 | – | 2.618"]}, "host_crystal": {"primitive_cell_Å": ["-4.7596 0.0000 0.0000", "2.3798 -4.1219 0.0000", "-2.3798 1.3740 4.3321"], "supercell_matrix": [[-2, -3, -1], [0, 2, -1], [3, 0, -1]], "nearest_image_Å": 12.7, "means_over_directions_in_r²SCAN": {"optical_permittivity": 3.1, "static_permittivity": 10.1, "mean_longitudinal_optical_phonon_meV": 108}, "masses_of_one_band_and_valley_in_HSE06": {"electron": {"density_of_states": 0.38, "harmonic_mean": 0.38}, "hole": {"density_of_states": 2.1, "harmonic_mean": 0.9}}}, "notes_on_the_results": {"notes_with_values_in_HSE06_unless_they_name_another_method": ["In C_Al–v_Al(+2), C has left its site.", "In the search for starts C_Al–v_Al(+2) had another spin within 0.1 eV, so its spin is undecided.", "In C_Al–v_Al(+1), C has left its site.", "One carrier changes the net spin by only 1 μB, so no single capture joins the two charges' lowest states.", "In HSE06 the carrier changes its orbital on the defect between the minima. The curves keep to one orbital, so barriers beyond that change are less sure."]}, "run_times": ["HSE06 relaxation and search for lower electronic states in our DFT code, 3 runs (189 atoms): 21 to 43 s each on one H100.", "HSE06 in our DFT code: both charges' relaxations, the points of both curves, and the searches for lower electronic states (189 atoms): 218 s on one H100.", "HSE06 relaxation of the perfect supercell, and band edges in the primitive cell, in our DFT code (190 atoms): 22 s on one H200.", "HSE06 electron–phonon couplings with the band edges in our DFT code (189 atoms): 134 s on one H100.", "DD-r²SCAN in our DFT code: both charges' relaxations, the points of both curves, and the searches for lower electronic states (189 atoms): 273 s on one H100.", "DD-r²SCAN relaxation of the perfect supercell, and band edges in the primitive cell, in our DFT code (190 atoms): 14 s on one H200.", "HISS in our DFT code: both charges' relaxations, the points of both curves, and the searches for lower electronic states (189 atoms): 248 s on one H100.", "HISS relaxation of the perfect supercell, and band edges in the primitive cell, in our DFT code (190 atoms): 28 s on one H200.", "r²SCAN in our DFT code: both charges' relaxations, the points of both curves, and the searches for lower electronic states (189 atoms): 928 s on 32 vCPUs (Intel Xeon 6975P-C).", "r²SCAN relaxation of the perfect supercell, and band edges in the primitive cell, in our DFT code (190 atoms): 12 s on 32 vCPUs (AMD EPYC)."]}